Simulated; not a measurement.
{"fragment": "SiICH3", "formula": "SiCH3I", "face": "C54-TiSi₂(111)", "about": "Part of a network of reactions for the thermal atomic layer deposition of TiSi2 on itself. The slab was cut from the crystal at rev-vdW-DF2's lattice (a = 4.805, b = 8.267, c = 8.541 Å), and is 6.9 Å thick, with its lowest 42% of atoms held and Si outermost. In rev-vdW-DF2 it had the lowest surface energy of 26 endings of 9 low-index faces that aren't polar, each in its smallest cell, at chemical potentials midway between those of the film's equilibria with its two neighbouring solids. In rev-vdW-DF2's tests of this slab with Cl, CO and an adatom, a finer k-mesh than the energies' moved an energy of adsorption by up to 0.01 eV (1.1%), a wider cell (where the site was the same) by 0.006 eV (0.5%), and more held layers by 0.04 eV (3.5%), where the percentages are of those energies' mean size. The film is taken to be this form of the crystal, though it may grow in another, or be amorphous.", "method": "Plane-wave PAW DFT. rev-vdW-DF2 made the structures and vibrations, from starts that learned potentials proposed, and r²SCAN+rVV10, optB88-vdW and RPBE are single points on those structures. optB88-vdW is close kin to rev-vdW-DF2, so their agreement shows little, and RPBE has no dispersion, so it binds large fragments too weakly. A star marks what is adsorbed. Each fragment is alone in its cell on a clean face, where a film that grows is crowded and rough. Energies are electronic, with no zero-point energy unless they say so. The slab is Ti24Si48, with its lowest 30 atoms held, in a cell of 1.36 nm² by 22.5 Å, with a dipole correction. Its k-mesh is 2×2 shifted for structures and 3×3 for energies, which are extrapolated from a Gaussian smearing of 0.2 eV. Each energy had a search for lower electronic states. rev-vdW-DF2's also tested for a magnet, and the other methods have spin only where it found one. Free molecules and solids were relaxed in rev-vdW-DF2 too, in cells and meshes of their own, and each method has one cutoff for them and the slab. Atoms count as bonded within 1.22 times the sum of their covalent radii plus 0.1 Å, and hollows of different stacking aren't told apart. Wavenumbers are with the slab held still, so by the reduced mass the stretch of a bond to one of its atoms is too low, by up to about half where that atom is much the lighter.", "search": "The learned potential PET-MAD relaxed 112 starts, which were made by docking it at random sites. It then tried 64 changes to the lowest. Another learned potential relaxed 144 more starts. DFT relaxed 5 of the proposed structures.", "known_errors": ["Against 9 binding energies of H, O and small molecules on Ru, Rh and Ir, derived from measurements, the mean absolute error was 0.33 eV (29% of the mean size) in rev-vdW-DF2, 0.49 (43%) in r²SCAN+rVV10, 0.33 (29%) in optB88-vdW and 0.29 (25%) in RPBE. In rev-vdW-DF2, all of them were too strong. RPBE's error is mostly that of NH₃ and two alkanes, which it binds too weakly or not at all. In rev-vdW-DF2, 7 differences between them of over 0.2 eV (0.61 on average) were 25% off, and 100% had the right sign. So rev-vdW-DF2 missed our pass mark (0.2 eV and 25%, with differences under 50% off and 85% right in sign). Trends between faces are barely tested. No measured case had a halogen, a precursor or a large ligand, or was on Mo or a compound.", "A random 75 early fragments were searched again, about three times as hard and from another seed. In rev-vdW-DF2 that found a state over 0.1 eV lower (3% of a mean formation energy) in 6 of them, by at most 0.8 eV. The larger ones among them had had about 50 to 65 starts on PET-MAD, where later ones have 112."], "first_starts_that_became_something_else_on_PET-MAD": {"SiCH3* + I*": 21}, "formation_energy_eV": {"reaction": "CH4(g) + SiH4(g) + HI(g) → SiICH3* + 3 H2(g)", "rev-vdW-DF2": -1.21, "r²SCAN+rVV10": -1.17, "optB88-vdW": -1.17, "RPBE": -0.35, "range": "0.86 eV, 88% of their mean size (0.04 eV without RPBE)", "signs": "agree"}, "in_rev-vdW-DF2": {"bonded": "Si to 2 Si and 1 Ti", "bonds_to_the_slab_Å": {"Si5–Ti(s)": [2.52], "Si5–Si(s)": [2.53, 2.65]}, "own_bonds_Å": {"C1–H2": 1.1, "C1–H3": 1.1, "C1–H4": 1.1, "C1–Si5": 1.89, "Si5–I6": 2.56}, "bader_charge_e": -0.16, "bader_charges_e": {"C1": -0.72, "H2": 0.03, "H3": 0.03, "H4": 0.02, "Si5": 0.91, "I6": -0.45}, "work_function_eV": {"clean": 4.68, "with_it": 4.63}, "d_band_centre_of_the_bonded_atoms_when_clean_eV": 1.13, "largest_move_of_a_slab_atom_Å": 0.05, "wavenumbers_cm-1": "14 32 66 106 177 181 194 208 315 661 741 775 1219 1382 1389 2937 3018 3023", "poses_and_their_eV_above_it_on_the_structures_mesh": [["Si to 2 Si and 1 Ti", 0.0], ["Si to 1 Si and 1 Ti", 0.1]], "structure_Å": "C1 0.00 0.00 2.41; H2 1.01 -0.17 2.82; H3 -0.69 0.16 3.25; H4 -0.31 -0.89 1.84; Si5 0.02 1.54 1.31; I6 0.82 3.27 3.03; Ti(s) -0.45 2.45 -0.99; Si(s) 1.50 0.91 -0.65; Si(s) -2.15 0.80 -0.02"}, "run_times": ["a search for a fragment's poses with the learned potential PET-MAD (78 atoms): 437 s on 16 vCPUs (AMD EPYC).", "relaxations with a learned potential, and not DFT (78 atoms): 7 s on one shared H100.", "rev-vdW-DF2 relaxation of a slab, 6 runs (72 to 78 atoms): 25 to 212 s each on 16 vCPUs (AMD EPYC).", "rev-vdW-DF2 single point on a slab, with a search for lower electronic states, 3 runs (72 to 78 atoms): 15 to 228 s each on 16 vCPUs (AMD EPYC).", "r²SCAN+rVV10 single point on a slab, with a search for lower electronic states, 2 runs (72 to 78 atoms): 68 to 178 s each on 16 vCPUs (AMD EPYC).", "optB88-vdW single point on a slab, with a search for lower electronic states, 2 runs (72 to 78 atoms): 23 to 52 s each on 16 vCPUs (AMD EPYC).", "RPBE single point on a slab, with a search for lower electronic states, 2 runs (72 to 78 atoms): 31 to 36 s each on 16 vCPUs (AMD EPYC).", "rev-vdW-DF2 force constants of an adsorbate by finite differences in the DFT code (78 atoms): 517 s on 16 vCPUs (AMD EPYC)."]}